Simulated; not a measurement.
{"formula": "NH4CoBr3", "space_group": "P-1", "property": "electric field gradients and quadrupole couplings", "method": {"name": "r²SCAN+U+rVV10 (U = 2.3 eV on Co)", "program": "dft", "known_error": "In our tests on 74 crystals, none a known magnet or with a U, 83 quadrupole couplings lay typically 10% from the measured ones, but small ones can be far off, and in four salts with nearly degenerate d orbitals Fe's Mössbauer splittings were mostly 1.6 to 3 times too large."}, "notes": ["The gradients are for atoms at rest. Vzz is the tensor's principal value of largest size. A coupling is the size of eQVzz/h, for the isotope's tabulated quadrupole moment Q (Stone, IAEA, INDC(NDS)-0833, 2021). A site's number counts its element's sites in the structure's order.", "The gradients are those of the magnetic state, whose order, uneven filling of the orbitals or slight distortion can give a site a gradient or an asymmetry that the structure's symmetry forbids. Where it makes a site's atoms differ, the largest is given. An NQR line leaves out the hyperfine field of that order, which would split it.", "Our tests had no ²H, and no ¹⁴N in a molecule. Where water or a CH₃, NH₃ or NH₄ group turns, a measured coupling is an average, and can be far smaller.", "The remaining notes are on the crystal's structure and ground state.", "In our tests on five chlorides and bromides, the gap in r²SCAN with a U was up to 1.5 eV too narrow.", "r²SCAN+U+rVV10 can choose the wrong magnetic order, or give one to a crystal that really has none."], "caution": "The crystal's structure or ground state is in some doubt; see the notes after the results.", "structure": {"cell": {"a": 7.272, "b": 6.304, "c": 7.364, "alpha": 88.62, "beta": 59.59, "gamma": 84.04}, "sites": [["N", "2i", 0.1665, 0.7172, 0.6569], ["H", "2i", 0.0262, 0.7417, 0.8002], ["H", "2i", 0.1515, 0.7976, 0.5412], ["H", "2i", 0.1982, 0.5575, 0.6164], ["H", "2i", 0.2926, 0.7639, 0.6672], ["Co", "1d", 0.5, 0, 0], ["Co", "1e", 0.5, 0.5, 0], ["Br", "2i", 0.1697, 0.7914, 0.1917], ["Br", "2i", 0.3076, 0.2787, 0.87], ["Br", "2i", 0.3694, 0.2568, 0.3259]], "relaxed_in": "r²SCAN+U+rVV10 (U = 2.3 eV on Co)", "starting_structure": "a calculated one from the Alexandria database"}, "values": {"sites": {"N": {"Vzz_1e21_V_per_m2": 0.22, "asymmetry": 0.65, "isotope": "14N", "quadrupole_coupling_size_MHz": 0.109, "highest_NQR_line_MHz": 0.099}, "H1": {"Vzz_1e21_V_per_m2": 2.9, "asymmetry": 0.0, "isotope": "2H", "quadrupole_coupling_size_MHz": 0.2, "highest_NQR_line_MHz": 0.15}, "H2": {"Vzz_1e21_V_per_m2": 3.0, "asymmetry": 0.01, "isotope": "2H", "quadrupole_coupling_size_MHz": 0.208, "highest_NQR_line_MHz": 0.156}, "H3": {"Vzz_1e21_V_per_m2": 3.11, "asymmetry": 0.01, "isotope": "2H", "quadrupole_coupling_size_MHz": 0.215, "highest_NQR_line_MHz": 0.161}, "H4": {"Vzz_1e21_V_per_m2": 2.95, "asymmetry": 0.0, "isotope": "2H", "quadrupole_coupling_size_MHz": 0.204, "highest_NQR_line_MHz": 0.153}, "Co1": {"Vzz_1e21_V_per_m2": 7.69, "asymmetry": 0.28, "isotope": "59Co", "quadrupole_coupling_size_MHz": 78.1, "highest_NQR_line_MHz": 16.6}, "Co2": {"Vzz_1e21_V_per_m2": 8.11, "asymmetry": 0.31, "isotope": "59Co", "quadrupole_coupling_size_MHz": 82.3, "highest_NQR_line_MHz": 17.5}, "Br1": {"Vzz_1e21_V_per_m2": -15.2, "asymmetry": 0.43, "Vzz_axis": "towards a neighbouring H", "isotope": "79Br", "quadrupole_coupling_size_MHz": 114, "highest_NQR_line_MHz": 58.6}, "Br2": {"Vzz_1e21_V_per_m2": -12.7, "asymmetry": 0.52, "Vzz_axis": "at 14° to the line to its nearest atom, an H", "isotope": "79Br", "quadrupole_coupling_size_MHz": 95.1, "highest_NQR_line_MHz": 49.6}, "Br3": {"Vzz_1e21_V_per_m2": -12.9, "asymmetry": 0.51, "Vzz_axis": "towards a neighbouring H", "isotope": "79Br", "quadrupole_coupling_size_MHz": 96.6, "highest_NQR_line_MHz": 50.4}}}, "ground_state": {"method": "r²SCAN+U+rVV10", "program": "dft", "energy_above_hull_meV_per_atom": 10, "magnetic_order": "antiferromagnetic"}, "notes_on_the_results": {"notes": ["By Löwdin's projections, Br1's p orbital along the axis of Vzz holds 1.94 electrons, and the two across it 1.83 each on average; Br2's p orbital along the axis of Vzz holds 1.93 electrons, and the two across it 1.84 each on average; Br3's p orbital along the axis of Vzz holds 1.93 electrons, and the two across it 1.84 each on average. These counts move charge from anions to cations, so they compare only between sites with like neighbours, and to about 0.03 electron. In our tests an imbalance of under 0.2 electron followed the gradient poorly.", "The remaining notes are on the crystal's structure and ground state.", "The crystal's relaxation began in space group P-1 with 36 atoms in the primitive cell, and ended within 0.03 Å of a smaller cell in that group.", "The electrons with a U may settle in several states, and this is the lowest that a search found in this cell."]}, "run_times": {"this_property": ["r²SCAN+U+rVV10 single point with electric field gradients (36 atoms, 72 k-points, spin-polarised): 3.3 min on 16 vCPUs (Intel Xeon).", "r²SCAN+U+rVV10 single point (36 atoms, 72 k-points, spin-polarised): 4.3 min on 16 vCPUs (Intel Xeon).", "Together these used 2.0 vCPU-hours."]}}